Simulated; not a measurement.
{"series": "Ions by the loss of X from MoBr2X, in the gas", "what_changes": "the ligand X", "about": "These values are gathered from the members' own records, and the series may have further members that aren't given here. A pair of members is compared in the methods that have both. The methods disagree on it if two put it in opposite orders, each by more than any stated margin, and it's otherwise too close to tell if one is within that margin. Signs are counted likewise. A percentage is null where the mean size is within the margin. Agreement between methods doesn't show that they're right.", "quantities": [{"quantity": "the threshold at 0 K of dissociative attachment, with the electron on what is lost, in eV", "methods_and_checks": ["A threshold is the least energy that an electron has to bring for the parts at rest, with no barrier or resonance calculated, and a negative one means that the step gives out energy. Single points in PySCF, in a triple-zeta basis with diffuse functions (quadruple zeta for CCSD(T)), on ωB97X-D3(BJ) structures, with a shared spin–orbit shift and, unless the value is vertical, zero-point energy. A member may never have been made. Each ion has the lowest form that any start reached. Other isomers weren't searched for, and may lie lower. Thresholds of attachment aren't checked against measurements."], "members": [{"member": "e⁻ + MoCpBr2 → MoBr2 + Cp⁻ (X = Cp)", "ωB97M-V": 2.06, "PBE0-D3(BJ)": 2.06, "r²SCAN-D4": 2.02, "B2GP-PLYP-D3(BJ)": 2.19, "CCSD(T)": 2.21}, {"member": "e⁻ + MoClBr2 → MoBr2 + Cl⁻ (X = Cl)", "ωB97M-V": 0.3, "PBE0-D3(BJ)": 0.4, "r²SCAN-D4": 0.45, "B2GP-PLYP-D3(BJ)": 0.47, "CCSD(T)": 0.37}, {"member": "e⁻ + MoBr3 → MoBr2 + Br⁻ (X = Br)", "ωB97M-V": -0.04, "PBE0-D3(BJ)": 0.06, "r²SCAN-D4": 0.1, "B2GP-PLYP-D3(BJ)": 0.19, "CCSD(T)": 0.02}], "agreement": {"margin": 0.05, "all methods": {"on_each_member's_sign": {"agree": 2, "disagree": 0, "too_close_to_tell": 1}, "on_each_pair's_order": {"agree": 3, "disagree": 0}}, "PBE0-D3(BJ) against ωB97M-V": {"on_each_member's_sign": {"agree": 2, "disagree": 0, "too_close_to_tell": 1}, "on_each_pair's_order": {"agree": 3, "disagree": 0}, "mean_difference": 0.0667, "mean_absolute_difference_as_percent_of_the_mean_size": 8.3, "mean_absolute_difference_in_changes_between_members_as_percent_of_their_mean_size": 4.8}, "r²SCAN-D4 against ωB97M-V": {"on_each_member's_sign": {"agree": 2, "disagree": 0, "too_close_to_tell": 1}, "on_each_pair's_order": {"agree": 3, "disagree": 0}, "mean_difference": 0.0833, "mean_absolute_difference_as_percent_of_the_mean_size": 13.8, "mean_absolute_difference_in_changes_between_members_as_percent_of_their_mean_size": 9.0}, "B2GP-PLYP-D3(BJ) against ωB97M-V": {"on_each_member's_sign": {"agree": 2, "disagree": 0, "too_close_to_tell": 1}, "on_each_pair's_order": {"agree": 3, "disagree": 0}, "mean_difference": 0.177, "mean_absolute_difference_as_percent_of_the_mean_size": 22.1, "mean_absolute_difference_in_changes_between_members_as_percent_of_their_mean_size": 4.8}, "CCSD(T) against ωB97M-V": {"on_each_member's_sign": {"agree": 2, "disagree": 0, "too_close_to_tell": 1}, "on_each_pair's_order": {"agree": 3, "disagree": 0}, "mean_difference": 0.0933, "mean_absolute_difference_as_percent_of_the_mean_size": 11.7, "mean_absolute_difference_in_changes_between_members_as_percent_of_their_mean_size": 4.3}}}, {"quantity": "the threshold at 0 K of dissociative ionisation, in eV", "methods_and_checks": ["A threshold is the least energy that an electron has to bring for the parts at rest, with no barrier or resonance calculated, and a negative one means that the step gives out energy. Single points in PySCF, in a triple-zeta basis with diffuse functions (quadruple zeta for CCSD(T)), on ωB97X-D3(BJ) structures, with a shared spin–orbit shift and, unless the value is vertical, zero-point energy. A member may never have been made. Each ion has the lowest form that any start reached. Other isomers weren't searched for, and may lie lower. The check that follows covers only the members that are marked as within it. On 16 measured thresholds of dissociative ionisation (of halomethanes, three hydrides and three carbonyls), ωB97M-V is off by a mean of 0.25 eV (2.1%), which passes the limit of 3% that was set beforehand, as do its trends."], "members": [{"member": "e⁻ + MoCpBr2 → MoBr2⁺ + Cp + 2 e⁻ (X = Cp)", "ωB97M-V": 12.39, "PBE0-D3(BJ)": 12.22, "r²SCAN-D4": 12.01, "B2GP-PLYP-D3(BJ)": 12.34, "CCSD(T)": 12.45}, {"member": "e⁻ + MoClBr2 → MoBr2⁺ + Cl + 2 e⁻ (X = Cl)", "ωB97M-V": 12.43, "PBE0-D3(BJ)": 12.34, "r²SCAN-D4": 12.32, "B2GP-PLYP-D3(BJ)": 12.3, "CCSD(T)": 12.32}, {"member": "e⁻ + MoBr3 → MoBr2⁺ + Br + 2 e⁻ (X = Br)", "ωB97M-V": 11.73, "PBE0-D3(BJ)": 11.75, "r²SCAN-D4": 11.73, "B2GP-PLYP-D3(BJ)": 11.74, "CCSD(T)": 11.71}], "agreement": {"margin": 0.05, "all methods": {"on_each_member's_sign": {"agree": 3, "disagree": 0}, "on_each_pair's_order": {"agree": 2, "disagree": 1}}, "PBE0-D3(BJ) against ωB97M-V": {"on_each_member's_sign": {"agree": 3, "disagree": 0}, "on_each_pair's_order": {"agree": 2, "disagree": 0, "too_close_to_tell": 1}, "mean_difference": -0.08, "mean_absolute_difference_as_percent_of_the_mean_size": 0.8, "mean_absolute_difference_in_changes_between_members_as_percent_of_their_mean_size": 27.1}, "r²SCAN-D4 against ωB97M-V": {"on_each_member's_sign": {"agree": 3, "disagree": 0}, "on_each_pair's_order": {"agree": 2, "disagree": 0, "too_close_to_tell": 1}, "mean_difference": -0.163, "mean_absolute_difference_as_percent_of_the_mean_size": 1.3, "mean_absolute_difference_in_changes_between_members_as_percent_of_their_mean_size": 54.3}, "B2GP-PLYP-D3(BJ) against ωB97M-V": {"on_each_member's_sign": {"agree": 3, "disagree": 0}, "on_each_pair's_order": {"agree": 2, "disagree": 0, "too_close_to_tell": 1}, "mean_difference": -0.0567, "mean_absolute_difference_as_percent_of_the_mean_size": 0.5, "mean_absolute_difference_in_changes_between_members_as_percent_of_their_mean_size": 20.0}, "CCSD(T) against ωB97M-V": {"on_each_member's_sign": {"agree": 3, "disagree": 0}, "on_each_pair's_order": {"agree": 2, "disagree": 0, "too_close_to_tell": 1}, "mean_difference": -0.0233, "mean_absolute_difference_as_percent_of_the_mean_size": 0.5, "mean_absolute_difference_in_changes_between_members_as_percent_of_their_mean_size": 24.3}}}, {"quantity": "the threshold at 0 K of dissociative attachment, with the electron on what remains, in eV", "methods_and_checks": ["A threshold is the least energy that an electron has to bring for the parts at rest, with no barrier or resonance calculated, and a negative one means that the step gives out energy. Single points in PySCF, in a triple-zeta basis with diffuse functions (quadruple zeta for CCSD(T)), on ωB97X-D3(BJ) structures, with a shared spin–orbit shift and, unless the value is vertical, zero-point energy. A member may never have been made. Each ion has the lowest form that any start reached. Other isomers weren't searched for, and may lie lower. Thresholds of attachment aren't checked against measurements."], "members": [{"member": "e⁻ + MoCpBr2 → MoBr2⁻ + Cp (X = Cp)", "ωB97M-V": 1.26, "PBE0-D3(BJ)": 1.21, "r²SCAN-D4": 1.17, "B2GP-PLYP-D3(BJ)": 1.46, "CCSD(T)": 1.34}, {"member": "e⁻ + MoClBr2 → MoBr2⁻ + Cl (X = Cl)", "ωB97M-V": 1.3, "PBE0-D3(BJ)": 1.33, "r²SCAN-D4": 1.48, "B2GP-PLYP-D3(BJ)": 1.42, "CCSD(T)": 1.21}, {"member": "e⁻ + MoBr3 → MoBr2⁻ + Br (X = Br)", "ωB97M-V": 0.6, "PBE0-D3(BJ)": 0.74, "r²SCAN-D4": 0.89, "B2GP-PLYP-D3(BJ)": 0.86, "CCSD(T)": 0.6}], "agreement": {"margin": 0.05, "all methods": {"on_each_member's_sign": {"agree": 3, "disagree": 0}, "on_each_pair's_order": {"agree": 2, "disagree": 1}}, "PBE0-D3(BJ) against ωB97M-V": {"on_each_member's_sign": {"agree": 3, "disagree": 0}, "on_each_pair's_order": {"agree": 2, "disagree": 0, "too_close_to_tell": 1}, "mean_difference": 0.04, "mean_absolute_difference_as_percent_of_the_mean_size": 7.0, "mean_absolute_difference_in_changes_between_members_as_percent_of_their_mean_size": 27.1}, "r²SCAN-D4 against ωB97M-V": {"on_each_member's_sign": {"agree": 3, "disagree": 0}, "on_each_pair's_order": {"agree": 2, "disagree": 0, "too_close_to_tell": 1}, "mean_difference": 0.127, "mean_absolute_difference_as_percent_of_the_mean_size": 17.7, "mean_absolute_difference_in_changes_between_members_as_percent_of_their_mean_size": 54.3}, "B2GP-PLYP-D3(BJ) against ωB97M-V": {"on_each_member's_sign": {"agree": 3, "disagree": 0}, "on_each_pair's_order": {"agree": 2, "disagree": 0, "too_close_to_tell": 1}, "mean_difference": 0.193, "mean_absolute_difference_as_percent_of_the_mean_size": 18.4, "mean_absolute_difference_in_changes_between_members_as_percent_of_their_mean_size": 20.0}, "CCSD(T) against ωB97M-V": {"on_each_member's_sign": {"agree": 3, "disagree": 0}, "on_each_pair's_order": {"agree": 2, "disagree": 0, "too_close_to_tell": 1}, "mean_difference": -0.00333, "mean_absolute_difference_as_percent_of_the_mean_size": 5.4, "mean_absolute_difference_in_changes_between_members_as_percent_of_their_mean_size": 24.3}}}]}